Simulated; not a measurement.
{"formula": "SrAg2SnSe3S", "space_group": "P1", "property": "Raman spectrum", "method": {"name": "harmonic modes at Γ, from force constants by displacements in r²SCAN+rVV10, and Born charges and Raman tensors by perturbation theory in r²SCAN, with Placzek's formula for a powder's areas at 532 nm and 300 K, off resonance", "program": "The DFT code, with our own scripts for the modes, their symmetries and their areas", "known_error": "In our tests on 40 insulators, half of 110 measured Raman lines were met within 1.4%, and nine in ten within 7%."}, "notes": ["Strongest means of largest area. Widths aren't calculated, and a narrow line may stand taller.", "Only a few kinds of bond are examined in naming a mode's motion, so it may also stretch others.", "Stability away from Γ wasn't calculated.", "The values leave out spin–orbit coupling.", "The remaining notes are on the crystal's structure and ground state.", "r²SCAN+rVV10 puts Cu's and Ag's filled d levels too high, so such a compound's gap is typically 0.6 to 1.1 eV too narrow, and can close."], "caution": "Some of these results are doubtful; see the notes after them.", "structure": {"cell": {"a": 6.435, "b": 6.463, "c": 6.484, "alpha": 104.26, "beta": 111.33, "gamma": 113.18}, "sites": [["Ag", "1a", 0, 0, 0], ["Ag", "1a", 0.0037, 0.6145, 0.647], ["Sr", "1a", 0.5048, 0.8215, 0.3325], ["Sn", "1a", 0.4916, 0.3194, 0.8288], ["Se", "1a", 0.4995, 0.9376, 0.854], ["Se", "1a", 0.5004, 0.3449, 0.4483], ["Se", "1a", 0.9067, 0.7069, 0.2103], ["S", "1a", 0.1046, 0.2967, 0.8168]], "relaxed_in": "r²SCAN+rVV10", "starting_structure": "a calculated one from the Open Quantum Materials Database"}, "values": {"lines_allowed_by_symmetry": 21, "strongest_line_cm-1": null, "strongest_line_percent_of_area": null, "strongest_line_efficiency_1e-9_per_cm_per_sr": null, "total_efficiency_1e-9_per_cm_per_sr": null, "lines": [{"frequency_cm-1": 40, "symmetry": "A", "area_percent_of_strongest": null, "kinetic_energy_and_motion": "Ag 55%, Se 24%"}, {"frequency_cm-1": 42, "symmetry": "A", "area_percent_of_strongest": null, "kinetic_energy_and_motion": "Ag 57%, Se 24%"}, {"frequency_cm-1": 47, "symmetry": "A", "area_percent_of_strongest": null, "kinetic_energy_and_motion": "Ag 38%, Sr 37%, Se 17%"}, {"frequency_cm-1": 55, "symmetry": "A", "area_percent_of_strongest": null, "kinetic_energy_and_motion": "Ag 50%, Sr 21%"}, {"frequency_cm-1": 65, "symmetry": "A", "area_percent_of_strongest": null, "kinetic_energy_and_motion": "Sr 46%, Sn 24%, Se 23%"}, {"frequency_cm-1": 72, "symmetry": "A", "area_percent_of_strongest": null, "kinetic_energy_and_motion": "Ag 97%"}, {"frequency_cm-1": 80, "symmetry": "A", "area_percent_of_strongest": null, "kinetic_energy_and_motion": "Ag 70%, Se 22%"}, {"frequency_cm-1": 91, "symmetry": "A", "area_percent_of_strongest": null, "kinetic_energy_and_motion": "Se 39%, Sr 29%"}, {"frequency_cm-1": 100, "symmetry": "A", "area_percent_of_strongest": null, "kinetic_energy_and_motion": "Se 74%"}, {"frequency_cm-1": 102, "symmetry": "A", "area_percent_of_strongest": null, "kinetic_energy_and_motion": "Se 42%, Sr 37%"}, {"frequency_cm-1": 108, "symmetry": "A", "area_percent_of_strongest": null, "kinetic_energy_and_motion": "Se 40%, Sn 24%, Ag 23%"}, {"frequency_cm-1": 116, "symmetry": "A", "area_percent_of_strongest": null, "kinetic_energy_and_motion": "Se 38%, Sr 28%, S 26%"}, {"frequency_cm-1": 136, "symmetry": "A", "area_percent_of_strongest": null, "kinetic_energy_and_motion": "S 48%, Se 28%"}, {"frequency_cm-1": 142, "symmetry": "A", "area_percent_of_strongest": null, "kinetic_energy_and_motion": "Se 81%"}, {"frequency_cm-1": 160, "symmetry": "A", "area_percent_of_strongest": null, "kinetic_energy_and_motion": "Se 72%, Ag 20%"}, {"frequency_cm-1": 194, "symmetry": "A", "area_percent_of_strongest": null, "kinetic_energy_and_motion": "Se 52%, Ag 44%"}, {"frequency_cm-1": 207, "symmetry": "A", "area_percent_of_strongest": null, "kinetic_energy_and_motion": "Se 84%"}, {"frequency_cm-1": 231, "symmetry": "A", "area_percent_of_strongest": null, "kinetic_energy_and_motion": "S 36%, Se 29%, Sn 28%; stretches Ag–S"}, {"frequency_cm-1": 239, "symmetry": "A", "area_percent_of_strongest": null, "kinetic_energy_and_motion": "Se 59%, Sn 40%"}, {"frequency_cm-1": 252, "symmetry": "A", "area_percent_of_strongest": null, "kinetic_energy_and_motion": "S 44%, Se 32%; stretches Ag–S"}, {"frequency_cm-1": 340, "symmetry": "A", "area_percent_of_strongest": null, "kinetic_energy_and_motion": "S 82%, Sn 17%; stretches Sn–S"}], "optical_modes_by_where_symmetry_allows_them": {"Raman and infrared": "21A"}, "mean_electronic_permittivity": 7.3}, "ground_state": {"method": "r²SCAN+rVV10", "program": "dft", "energy_above_hull_meV_per_atom": 19, "magnetic_order": "none"}, "notes_on_the_results": {"notes": ["In r²SCAN+rVV10 the crystal has almost no gap, so any laser would be in resonance.", "In r²SCAN+rVV10 the least direct gap is only 0.66 eV, under our limit of 0.7 eV, below which a response of third order depends strongly on the gap, and may not be converged. So the lines' areas are unsettled, and nothing that rests on them counts as a value.", "Its lines under 50 cm⁻¹ aren't counted among the strongest, in the shares or in the efficiencies. They lie close to the laser's own line, and their areas go nearly as the inverse square of an unsure frequency. As calculated, and in percent of the strongest line above 50 cm⁻¹, those areas are 3 at 40, 5 at 42 and 2 at 47 cm⁻¹.", "By the unsettled areas, the line of largest area above 50 cm⁻¹, at 207 cm⁻¹ and of symmetry A, has an efficiency of 10222 × 10⁻⁹ per cm and steradian, and 48% of the area of all the transverse lines above 50 cm⁻¹. Together, they have 21354 × 10⁻⁹ per cm and steradian.", "In the vibration at 207 cm⁻¹, with the largest move of an atom taken as 0.1 Å, the first-order changes of length include +0.02 Å for Sn–S (2.41 Å long), −0.03 to 0.00 Å for Ag–S (2.50 to 2.74 Å long, and changing most at 2.74), +0.10 to +0.12 Å for Sn–Se (2.53 Å long), −0.07 to +0.04 Å for Ag–Se (2.57 to 2.93 Å long, and changing most at 2.57), −0.05 to +0.01 Å for Sr–Se (3.25 to 3.36 Å long, and changing most at 3.36) and −0.02 to −0.01 Å for Sr–S (3.25 to 3.36 Å long, and changing most at 3.36).", "For the three strongest lines above 50 cm⁻¹ by the unsettled areas, the sites with at least 15% of the kinetic energy are: Se2 (31%), Se1 (29%) and Se3 (25%) in the A line at 207 cm⁻¹; S (82%) and Sn (17%) in the A line at 340 cm⁻¹; Se1 (37%) and Se2 (32%) in the A line at 142 cm⁻¹. An element's sites are numbered in the structure's order.", "With a least direct gap of only 0.66 eV in r²SCAN+rVV10, the Raman strengths are rough, and in our test a gap of 1.2 eV gave ZnO the wrong strongest line. They grow fast as a gap narrows, so any error in the gap shows in them, and a laser of 2.33 eV that is near the real gap, or above it, gives other strengths, by resonance.", "Polar modes are given at their transverse frequencies, with only the Raman area that is scattered within about 15 cm⁻¹ of those. Their longitudinal and oblique waves scatter at other frequencies, up to 354 cm⁻¹, and are left out of the lines, the total and the shares."]}, "run_times": {"this_property": ["r²SCAN+rVV10 finite-difference Γ-point phonons with their ground state (8 atoms, 6×6×6 k-mesh): 10 min on 16 vCPUs (Intel Xeon).", "r²SCAN DFPT permittivity and Born charges with their ground state (8 atoms, 6×6×6 k-mesh, further k-points of its own for the field's response): 3.5 min on 16 vCPUs (Intel Xeon).", "r²SCAN DFPT Raman tensors and χ⁽²⁾ with their ground state (8 atoms, 4×4×4 k-mesh, 9×9×9 k-mesh for the density and further k-points of its own for the field's response): 30 min on 16 vCPUs (Intel Xeon).", "Together these used 12 vCPU-hours."]}}